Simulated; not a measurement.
{"formula": "Ba2Sr6IrPt", "space_group": "Fm-3m", "property": "relaxed structure and formation energy", "method": {"name": "r²SCAN", "program": "our DFT code", "known_error": "On alloys and other crystals with few anions or none in our tests, it missed measured formation enthalpies by 0.05 eV per atom and volumes by 1.5% on average. Its competing phases and elements may have used any of our builds. Put on one zero, their energies agreed within 0.13 meV per atom in nine of ten, but about one magnetic run in fifty ended in another state."}, "notes": ["A learned potential took the relaxation's first steps, and DFT finished it. No distortion of lower symmetry was looked for, except any that an order of spins or orbitals brings, so the crystal may be unstable against one.", "The values with spin–orbit coupling rest on a further run, with no atom moved. All the others leave it out. In our tests on six compounds, our DFT code and VASP differed by 0.01 eV per atom on average in the coupling's effect on the formation energy.", "The hull is built from a list of measured and predicted phases of these elements, in the same method. Most of those were relaxed by a learned potential and then loosely by DFT, which in a few left the potential's cell as it was.", "In our tests the cohesive energies of 22 transition metals missed by 0.4 eV per atom on average, and a compound carries its elements' errors in proportion.", "The states at the Fermi level are averaged over about 0.1 eV.", "The formation energy is relative to bcc Ba, fcc Sr (ferromagnetic in r²SCAN, unlike the real metal; the moments lower that metal by about 8 meV per Sr atom), fcc Ir and fcc Pt.", "Our list of phases has no other structure of this formula, so none was compared."], "values": {"formation_energy_eV_per_atom": -0.265, "energy_above_hull_meV_per_atom": 71, "cohesive_energy_eV_per_atom": 3.03, "band_gap_eV": 0.0, "states_at_fermi_level_per_eV_per_atom": 0.84, "unenhanced_sommerfeld_coefficient_mJ_per_K2_per_mol_of_atoms": 1.98, "density_g_per_cm3": 4.44, "volume_Å3_per_atom": 44.41, "magnetic_order": "none", "formation_energy_with_spin_orbit_eV_per_atom": -0.239, "band_gap_with_spin_orbit_eV": 0.0, "states_at_fermi_level_with_spin_orbit_per_eV_per_atom": 0.85, "dimensions_of_bonding": 3, "is_polar": false, "nearest_neighbours_Å": {"Sr–Ir": 2.99, "Sr–Pt": 3.06, "Ba–Sr": 4.28}, "neighbours": {"Ba": "12 Sr at 4.28 Å [cuboctahedron]", "Sr": "1 Ir at 2.99 Å, 1 Pt at 3.06 Å (Ir–Sr–Pt 180°), 8 Sr (4 at 4.23 and 4 at 4.33 Å) and 4 Ba at 4.28 Å", "Ir": "6 Sr at 2.99 Å [octahedron]", "Pt": "6 Sr at 3.06 Å [octahedron]"}, "lowest_mixture_of_other_formulas": [{"formula": "Sr3Pt", "space_group": "P6_322", "share_of_atoms": 0.4, "formation_energy_eV_per_atom": -0.571, "structure_is_from": "OQMD"}, {"formula": "Sr6Ir", "space_group": "Pnma", "share_of_atoms": 0.327, "formation_energy_eV_per_atom": -0.158, "structure_is_from": "Alexandria"}, {"formula": "Ba6Ir", "space_group": "Pnma", "share_of_atoms": 0.233, "formation_energy_eV_per_atom": -0.181, "structure_is_from": "Alexandria"}, {"formula": "SrIr", "space_group": "P6_3/mmc", "share_of_atoms": 0.04, "formation_energy_eV_per_atom": -0.361, "structure_is_by_analogy": true}], "energy_above_that_mixture_meV_per_atom": 71}, "structure": {"cell": {"a": 12.111}, "sites": [["Ba", "8c", 0.25, 0.25, 0.25], ["Sr", "24e", 0.2471, 0, 0], ["Ir", "4a", 0, 0, 0], ["Pt", "4b", 0.5, 0.5, 0.5]], "relaxed_in": "r²SCAN", "before_relaxation": {"source": "a calculated one from the Alexandria database", "space_group": "Fm-3m", "cell": {"a": 12.124}, "sites": [["Ba", "8c", 0.25, 0.25, 0.25], ["Sr", "24e", 0.2472, 0, 0], ["Ir", "4a", 0, 0, 0], ["Pt", "4b", 0.5, 0.5, 0.5]]}}, "notes_on_the_results": {"notes": ["No lower state came from starting with parallel or opposed spins."]}, "run_times": {"relaxation_and_ground_state": ["The learned potential PET-MAD, first guess at the structure, which DFT may not use (10 atoms): 14 s on 4 vCPUs (AMD EPYC).", "Our DFT code, r²SCAN single point, 5 runs (10 atoms): from 11 s (4×4×4 k-mesh, light settings) to 45 s (4×4×4 k-mesh, spin-polarised, light settings) on 4 vCPUs (Intel Xeon), summing to 2.0 min.", "Our DFT code, r²SCAN single point (20 atoms, 32 k-points, spin-polarised, light settings): 29 s on 16 vCPUs (Intel Xeon).", "Our DFT code, r²SCAN relaxation, 2 runs (10 atoms): 9 s (5×5×5 k-mesh, 4 steps) and 9 s (6×6×6 k-mesh, 2 steps) on 16 vCPUs (Intel Xeon).", "Our DFT code, r²SCAN single point with band energies (10 atoms, 5×5×5 k-mesh, bands at 29 k-points): 35 s on 4 vCPUs (Intel Xeon).", "Our DFT code, r²SCAN single point with density of states (10 atoms, 4×4×4 k-mesh, 8×8×8 k-mesh for the density of states): 27 s on 4 vCPUs (Intel Xeon).", "Our DFT code, r²SCAN+SOC single point with density of states (10 atoms, 4×4×4 k-mesh, 8×8×8 k-mesh for the density of states): 24 s on 16 vCPUs (Intel Xeon).", "Together these used 32 vCPU-minutes."]}}